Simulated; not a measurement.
{"formula": "Ba2SmSbO6", "space_group": "Fm-3m", "property": "Mössbauer parameters", "of": {"nucleus": "121Sb"}, "method": {"name": "r²SCAN", "program": "our DFT code", "known_error": "In our tests its isomer shifts missed 16 measured ones by 0.5 mm/s on average, and its quadrupole couplings missed 83 measured ones of various elements, three of them Sb's, by 10% in the median."}, "notes": ["The parameters are for atoms at rest. Velocities are for the γ ray of 37.13 keV.", "The isomer shift is against InSb, from the density at the nucleus by a straight line that is fitted to the measured shifts of 16 sites. In our tests that line put InSb itself at +0.47 mm/s, and not at zero. How well it ranks similar crystals hasn't been tested. Any hyperfine field from the 4f moments of Sm is left out.", "The values leave out spin–orbit coupling.", "The remaining notes are on the crystal's structure and ground state.", "Sm is calculated as trivalent, with its 4f electrons held in the core, so their moment and levels are left out. Its PAW file is pslibrary's, regenerated with an added f projector that was set by agreement with VASP.", "Sm's empty 4f level may really lie below the conduction band, and narrow the gap.", "The gap in r²SCAN is usually too narrow, unless a real 4f level lies inside it.", "The ground state's values with spin–orbit coupling are our DFT code's without it, plus the changes that VASP finds in r²SCAN, since our DFT code can't add it with our PAW files that hold 4f electrons in the core."], "structure": {"cell": {"a": 8.537}, "sites": [["Ba", "8c", 0.25, 0.25, 0.25], ["Sm", "4a", 0, 0, 0], ["Sb", "4b", 0.5, 0.5, 0.5], ["O", "24e", 0.267, 0, 0]], "relaxed_in": "r²SCAN", "starting_structure": "a measured one from the Crystallography Open Database"}, "values": {"sites": {"Sb": {"isomer_shift_mm_per_s": 8.35, "quadrupole_coupling_mm_per_s": 0}}}, "ground_state": {"method": "r²SCAN", "program": "our DFT code", "energy_above_hull_meV_per_atom": 0, "magnetic_order_without_4f_moments": "none"}, "notes_on_the_results": {"notes": ["By Löwdin's projections, Sb's valence shell holds 0.95 s and 1.81 p electrons. These counts move charge from anions to cations, so they compare only between sites with like neighbours, and to about 0.03 electron. In a few test crystals an s electron was worth about −19 mm/s of shift, and a p electron +1."]}, "run_times": {"this_property": ["Our DFT code, r²SCAN single point with electric field gradients (10 atoms, 6×6×6 k-mesh): 5 s on 4 vCPUs (AMD EPYC).", "Our DFT code, r²SCAN single point (10 atoms, 6×6×6 k-mesh): 6 s on 4 vCPUs (AMD EPYC).", "Together these used 44 vCPU-seconds."]}}